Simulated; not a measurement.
{"formula": "Ca2Al2O5", "space_group": "Ima2", "property": "doping limits", "method": {"name": "r²SCAN supercells of the charged native defects, at one k-point, corrected for their size, and set against HSE06's band edges, with the energies of some that come near setting a limit from a larger supercell of 216 atoms", "program": "VASP 6.6.1, with our DFT code for the band edges and the permittivity, and pydefect 0.10.1 for the correction", "known_error": "Where two crystals' limits differed by 0.75 eV or more, the one with the lower value had reached the higher measured carrier density in 26 of 26 p-type pairs, mostly against three oxides, and 36 of 47 n-type ones, and in wide gaps the limits can be too hopeful by 0.7 eV or more."}, "notes": ["The limits are from vacancies of Ca, Al and O; interstitial Ca, Al and O; the antisites O on Ca, O on Al, Ca on O, Al on O, Al on Ca and Ca on Al. Net charges are in brackets, with any spin. With its electrons paired, each is taken at its usual charges, or, if it has none, at growing charges of both signs, up to one that is too great for it, and beyond 4 only as far as its ions' full charges lead. Unpaired electrons are tried where one of those states has a level for them. A listed state needn't be the defect's stable one anywhere in the gap, and at a high charge may include carriers that the host traps beside it. The supercell has 90 atoms, and its images lie 11.0 Å apart. There, at one mean-value k-point, away from Γ, VASP relaxed 127 defect structures with PBEsol, and then, with r²SCAN, each defect's best at each charge that it held. A relaxation stops, often at its first step in the second functional, once it is predicted to gain under 4 meV more in the first or 8 meV in the second, and that gain is counted. One that runs out of steps may have up to 50 meV left. The size correction (after Kumagai and Oba) uses a static permittivity of 9.8 to 14.3 by axis.", "A limit is the Fermi level at which the first of these native defects costs nothing, and says nothing of whether a dopant dissolves or is shallow.", "The remaining notes are on the crystal's structure and ground state.", "The measured crystal that matches it was made under high pressure, and may be only metastable at normal pressure.", "The gap in r²SCAN is typically 20 to 30% too narrow, by our tests."], "caution": "Some of these results are doubtful; see the notes after them.", "values": {"host_band_gap_eV": 5.3, "p_type_limit_above_valence_band_eV": 0.32, "n_type_limit_below_conduction_band_eV": 0.65, "growth_for_these_limits": "the best for each doping", "are_only_lower_bounds": true}, "structure": {"cell": {"a": 14.374, "b": 5.404, "c": 5.228}, "sites": [["Ca", "8c", 0.1074, 0.0245, 0], ["Al", "4a", 0, 0, 0.4936], ["Al", "4b", 0.25, 0.5744, 0.0427], ["O", "4b", 0.25, 0.6365, 0.3791], ["O", "8c", 0.0104, 0.7477, 0.2447], ["O", "8c", 0.1412, 0.0562, 0.4792]], "relaxed_in": "r²SCAN", "starting_structure": "a measured one from the Crystallography Open Database"}, "ground_state": {"method": "r²SCAN", "program": "our DFT code", "energy_above_hull_meV_per_atom": 0, "magnetic_order": "none"}, "notes_on_the_results": {"notes": ["Aligned by the mean electrostatic potential, HSE06's valence-band top lies 0.80 eV below r²SCAN's, and its conduction-band bottom 0.18 eV above r²SCAN's, whose gap is 4.33 eV with the supercell's settings. The chemical potentials are bounded by the crystal's competing phases, calculated in our DFT code with r²SCAN at 0 K, and by O₂ at 1000 K and 1 bar, with free energies from CODATA and the NIST-JANAF tables. Any lower form of its own formula is ignored.", "With r²SCAN, VASP also relaxed the defects that come within 0.2 eV of setting a limit in a larger supercell, of 216 atoms whose images lie 14.4 Å apart, and corrected them likewise. That changed their energies by +0.03 eV for the O vacancy (2+) and +0.02 eV for interstitial O (2−). The results include those changes, while the structures and the other defects' energies are the first cell's. The first cell alone gave a p-type limit of 0.34 eV and an n-type limit of 0.66 eV. In our tests, doubling the cell once more moved such defects' pinning levels by 0.03 eV on average, either way, and by 0.16 at most.", "p-type limit: 0.32 eV, counted from the valence-band top into the gap. With the Fermi level there, the O vacancy (2+) costs nothing. This is in the growth that favours p-type doping most, with chemical potentials, counted from the elements at 0 K, of −5.34 eV for Ca, −6.80 eV for Al and −1.10 eV for O, in equilibrium with O₂ gas at 1000 K and 1 bar and solid CaO from the Materials Project.", "In that growth, with the Fermi level at the valence-band top, the formation energies, in the order in which the donors would pin it, are −0.65 eV for the O vacancy (2+), 0.52 eV for interstitial Al (3+), 2.81 eV for Al on O (5+), 2.75 eV for Ca on O (4+), 0.76 eV for Al on Ca (+), 1.74 eV for interstitial Ca (2+), 5.10 eV for Al on O (4+, spin 1/2), 5.21 eV for Ca on O (3+, spin 1/2), 5.98 eV for Al on O (3+), 2.29 eV for the O vacancy (+, spin 1/2), 7.32 eV for Ca on O (2+), 9.15 eV for Al on O (2+, spin 1/2), 5.04 eV for O on Al (+), 11.81 eV for Ca on O (+, spin 1/2) and 12.82 eV for Al on O (+). Around the O vacancy (2+), its 2 nearest Al (at first 1.89 Å away) move about 0.2 Å outwards.", "n-type limit: 0.65 eV, counted from the conduction-band bottom into the gap. With the Fermi level there, interstitial O (2−) costs nothing. This is in the growth that favours n-type doping most, with chemical potentials, counted from the elements at 0 K, of −0.88 eV for Ca, −0.11 eV for Al and −5.56 eV for O, in equilibrium with solid CaO from the Materials Project and solid CaAl₂ from the Materials Project.", "In that growth, with the Fermi level at the conduction-band bottom, the formation energies, in the order in which the acceptors would pin it, are −1.29 eV for interstitial O (2−), −0.44 eV for the Ca vacancy (2−), −0.43 eV for O on Ca (4−), −0.17 eV for the Al vacancy (3−), 0.41 eV for O on Al (5−), 3.41 eV for O on Al (4−, spin 1/2), 0.89 eV for Ca on Al (−), 2.70 eV for O on Ca (3−, spin 1/2), 5.15 eV for Al on O (3−), 3.50 eV for the Al vacancy (2−, spin 1/2), 5.58 eV for O on Al (3−), 2.49 eV for interstitial O (−, spin 1/2), 5.26 eV for Al on O (2−, spin 1/2), 6.12 eV for O on Ca (2−), 8.85 eV for O on Al (2−, spin 1/2), 4.51 eV for the Ca vacancy (−, spin 1/2), 5.57 eV for Al on O (−), 10.76 eV for O on Ca (−, spin 1/2) and 12.55 eV for O on Al (−). For a lower form of O on Al (5−) there is only a rough estimate from PBEsol, by which it would pin the Fermi level later. Interstitial O (2−) has 2 Al at 1.87 to 1.92 Å and 2 Ca at 2.38 Å.", "HSE06 often falls short in a gap this wide. DD-RSH-CAM, a hybrid whose exact exchange follows the crystal's screening in r²SCAN, puts the band edges 7.1 eV apart, by our DFT code and without spin–orbit coupling. In oxides that is often 0.5 eV or more too wide. With its edges in place of HSE06's, the same defects would give a p-type limit of 1.64 eV and an n-type limit of 1.10 eV. In our tests on four oxides and nitrides, published n-type limits lay within about 0.2 eV of DD-RSH-CAM's, and three p-type ones between the two hybrids'.", "O on Ca (2+), O on Ca (+), O on Al (3+), O on Al (2+) and Al on Ca (2+) are left out, since each doesn't hold that charge here, and takes electrons from the valence band or from distant atoms. Ca on O (2−) and Ca on O (−) are left out, since each doesn't hold that charge here, and gives electrons to the conduction band or to distant atoms. Whether a defect holds a charge was tested only in PBEsol or r²SCAN, so a state that is left out might be held with the Fermi level between r²SCAN's band edge and HSE06's. The p-type limit lies beyond r²SCAN's own band edge, so such a state could pin the Fermi level sooner. A hole or an electron in a wide orbital that is made of a band's own states is taken to move with that band's edge from r²SCAN to HSE06. The formation energies above include that change, which is 0.80 eV for the Ca vacancy (−, spin 1/2) and 0.80 eV for O on Ca (−, spin 1/2).", "A self-trapped hole in the perfect crystal, which isn't counted here, costs nothing with the Fermi level 0.44 eV above the valence-band top, so by this method it pins the Fermi level there first."]}, "run_times": {"this_property": ["Our DFT code, r²SCAN single point (18 atoms, 72 k-points): 12 s on 4 vCPUs (AMD EPYC).", "Our DFT code, HSE06 single point with band energies (18 atoms, 32 k-points, bands at 2 k-points): 44 s on 16 vCPUs (AMD EPYC).", "Our DFT code, r²SCAN single point with band energies (18 atoms, 128 k-points, bands at 4 k-points): 16 s on 4 vCPUs (AMD EPYC).", "Our DFT code, r²SCAN DFPT Γ-point phonons, permittivity and Born charges with their ground state (18 atoms, 72 k-points, further k-points of its own for the field's response): 36 s on 16 vCPUs (AMD EPYC).", "pydefect, finite-size charge corrections, 163 runs: 2 to 4 s each on 4 vCPUs, summing to 7.2 min.", "Our DFT code, r²SCAN DFPT permittivity and Born charges with their ground state (18 atoms, 72 k-points, further k-points of its own for the field's response): 16 s on 16 vCPUs (AMD EPYC).", "Our DFT code, RPA@r²SCAN dielectric matrix at one q-point with its ground state (18 atoms, 4 k-points, 847 empty bands, 150 eV screening cutoff): 21 s on 16 vCPUs (AMD EPYC).", "Our DFT code, DD-RSH-CAM single point (18 atoms, 32 k-points): 46 s on 16 vCPUs (AMD EPYC).", "Our DFT code, DD-RSH-CAM's screened stand-in single point with band energies (18 atoms, 32 k-points, bands at 2 k-points): 90 s on 16 vCPUs (AMD EPYC).", "Its runs, timed or not, include those on the perfect crystal, and any on an element, but not those behind its hull of competing phases."]}}